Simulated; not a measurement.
{"formula": "Cu3MgMn4O12", "space_group": "Im-3", "property": "relaxed structure and formation energy", "method": {"name": "r²SCAN+U (U = 1.7 eV on Mn)", "program": "dft", "known_error": "On oxides and halides with a U in our tests, it missed measured formation enthalpies by 0.03 eV per atom and volumes by 1% on average. Its competing phases and elements may have used any of our builds. Put on one zero, their energies agreed within 0.13 meV per atom in nine of ten, but about one magnetic run in fifty ended in another state."}, "notes": ["A learned potential took the relaxation's first steps, and DFT finished it. No distortion of lower symmetry was looked for, except any that an order of spins or orbitals brings, so the crystal may be unstable against one.", "The hull is built from a list of measured and predicted phases of these elements, in the same method. Most of those were relaxed by a learned potential and then loosely by DFT, which in a few left the potential's cell as it was.", "The energies of the metals with a U, and of O₂, F₂ and Cl₂, each have a shift that is fitted to measured formation enthalpies.", "The formation energy is relative to fcc Cu, hcp Mg, Mn's fitted energy and O₂'s fitted energy.", "The relaxed crystal is itself among the listed phases, one from the Materials Project.", "r²SCAN binds monovalent Cu in oxides too weakly against divalent Cu and the metal, by about 0.1 eV for each Cu atom in our test against measurement. So it makes Cu₂O unstable against CuO and Cu, though the real one is stable.", "r²SCAN+U can choose the wrong magnetic order, or give one to a crystal that really has none."], "caution": "Some of these results are doubtful; see the notes after them.", "values": {"formation_energy_eV_per_atom": -1.614, "energy_above_hull_meV_per_atom": 66, "band_gap_eV": 0.13, "gap_is_direct": false, "least_direct_gap_eV": 0.81, "density_g_per_cm3": 5.67, "volume_Å3_per_atom": 9.18, "magnetic_order": "ferrimagnetic", "kind_of_order_is_decided_in_this_method": true, "net_moment_μB_per_formula_unit": 9.0, "dimensions_of_bonding": 3, "is_polar": false, "nearest_neighbours_Å": {"Mn–O": 1.89, "Cu–O": 1.93, "Mg–O": 2.49}, "neighbours": {"Cu": "8 O (4 at 1.93 and 4 at 2.71 Å) [CuO₄ square, angles 83 to 97°; 4 more O at 3.14 Å]", "Mg": "12 O at 2.49 Å [MgO₁₂ icosahedron]", "Mn": "6 O at 1.89 Å [MnO₆ octahedron]", "O": "2 Mn at 1.89 Å, 2 Cu at 1.93 and 2.71 Å and 1 Mg at 2.49 Å"}, "shortest_distances_of_other_pairs_Å": {"Cu–Mn": 3.1, "Mg–Mn": 3.1, "Cu–Cu": 3.58, "Cu–Mg": 3.58, "Mn–Mn": 3.58}, "lowest_mixture_of_other_formulas": [{"formula": "MnO2", "space_group": "P4_2/mnm", "share_of_atoms": 0.375, "formation_energy_eV_per_atom": -1.836, "structure_is_from": "the Materials Project"}, {"formula": "Mg2Mn3O8", "space_group": "R-3m", "share_of_atoms": 0.325, "formation_energy_eV_per_atom": -2.27, "structure_is_by_analogy": true}, {"formula": "CuO", "space_group": "C2/c", "share_of_atoms": 0.3, "formation_energy_eV_per_atom": -0.845, "structure_is_from": "the Materials Project"}], "energy_above_that_mixture_meV_per_atom": 66}, "structure": {"cell": {"a": 7.16}, "sites": [["Cu", "6b", 0, 0.5, 0.5], ["Mg", "2a", 0, 0, 0], ["Mn", "8c", 0.25, 0.25, 0.25], ["O", "24g", 0, 0.1787, 0.2989]], "relaxed_in": "r²SCAN+U (U = 1.7 eV on Mn)", "before_relaxation": {"source": "a calculated one from the Alexandria database", "space_group": "Im-3", "cell": {"a": 7.358}, "sites": [["Cu", "6b", 0, 0.5, 0.5], ["Mg", "2a", 0, 0, 0], ["Mn", "8c", 0.25, 0.25, 0.25], ["O", "24g", 0, 0.1695, 0.3065]]}}, "notes_on_the_results": {"notes": ["Through its 8 O, Cu shares edges with 4 Cu, 2 Mg and 8 Mn, and corners with 4 Mg. Through its 12 O, Mg shares faces with 8 Mn, edges with 6 Cu, and corners with 12 Cu. Through its 6 O, Mn shares faces with 2 Mg, edges with 6 Cu, and corners with 6 Mn (Mn–O–Mn 142°).", "Another structure of this formula, one from the Materials Project in space group Cm, lies 1 meV per atom below the crystal, which counts as a tie, and has nearly the same volume.", "Occupations of the d shells' natural orbitals, out of 1 for each spin, with U = 1.7 eV on Mn: Mn, majority 0.99 × 3, 0.48 × 2 and minority 0.31 × 2, 0.15 × 3.", "The electrons with a U may settle in several states, and this is the lowest that a search found in this cell.", "The band gap runs from the top of the valence bands at H in the minority spin to the bottom of the conduction bands at Γ in the other. The least direct gap within one spin lies at Γ.", "The crystal has moments on Cu, which has no U, and in our tests on such compounds so narrow a gap in r²SCAN+U was typically a seventh of HSE06's."]}, "run_times": {"relaxation_and_ground_state": ["The learned potential PET-OMat, first guess at the structure, which DFT may not use (20 atoms): 9 s on 4 vCPUs (Intel Xeon).", "r²SCAN+U single point, 15 runs (20 atoms): from 9 s (3×3×3 k-mesh, spin-polarised, light settings) to 54 s (4×4×4 k-mesh, spin-polarised) on 4 vCPUs (Intel Xeon), summing to 7.6 min.", "r²SCAN+U single point, 13 runs (spin-polarised): from 12 s (20 atoms, 6×6×6 k-mesh, light settings) to 72 s (40 atoms, 108 k-points, light settings) on 16 vCPUs, summing to 6.5 min.", "r²SCAN+U search for the lowest filling of the orbitals, 2 runs (20 atoms, 3×3×3 k-mesh, spin-polarised, light settings): 18 to 45 s each on 4 vCPUs (Intel Xeon).", "r²SCAN+U relaxation, 2 runs (20 atoms, 6×6×6 k-mesh, spin-polarised, 6 steps): 10 to 12 s each on 16 vCPUs (AMD EPYC).", "r²SCAN+U single point (20 atoms, 3×3×3 k-mesh, spin-polarised, light settings): 36 s on 4 vCPUs (Intel Xeon).", "r²SCAN+U single point with band energies, 2 runs (20 atoms, 6×6×6 k-mesh, spin-polarised): 8 s (bands at 14 k-points) and 12 s (bands at 60 k-points) on 16 vCPUs (AMD EPYC).", "Together these used 2.5 vCPU-hours."]}}